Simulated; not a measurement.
{"formula": "GaZrBr7", "space_group": "Pc", "property": "Bader charges", "method": {"name": "r²SCAN+rVV10, with Bader's analysis of the density", "program": "our DFT code", "known_error": "In our tests on over 100 crystals, our DFT code's and VASP's mean charges of an element differed by 0.01 e in the median, and by about 0.3 e at most, in perchlorates, where our DFT code's match a calculation with all the electrons."}, "notes": ["Sites are numbered by element in the order of the structure's list, and are given only where an element's atoms differ by 0.05 e or more.", "A Bader charge is not an oxidation state: in a salt it's usually smaller, and in an alloy it also counts how the atoms share the space.", "Our own script averages the atoms' charges, and gives any maximum of the density on a bond between two like atoms of a non-metal or metalloid to those atoms.", "The remaining notes are on the crystal's structure and ground state.", "The gap of a halide in r²SCAN+rVV10 is typically 25 to 35% too narrow, by our tests."], "caution": "The crystal's structure or ground state is in some doubt; see the notes after the results.", "values": {"mean_charges_e": {"Ga": 1.4, "Zr": 2.2, "Br": -0.51}, "charges_of_unlike_sites_e": {"Br1": -0.53, "Br2": -0.52, "Br3": -0.52, "Br4": -0.53, "Br5": -0.53, "Br6": -0.47, "Br7": -0.52}, "mean_basin_volumes_Å3": {"Ga": 12.7, "Zr": 13.3, "Br": 38.1}}, "structure": {"cell": {"a": 6.729, "b": 6.235, "c": 15.298, "beta": 89.42}, "sites": [["Ga", "2a", 0, -0.1065, 0], ["Zr", "2a", 0.2104, 0.3092, 0.1506], ["Br", "2a", 0.0172, 0.484, 0.5025], ["Br", "2a", 0.0088, 0.466, 0.7512], ["Br", "2a", 0.3234, 0.048, 0.0055], ["Br", "2a", 0.3542, 0.0488, 0.2552], ["Br", "2a", 0.506, 0.4618, 0.6206], ["Br", "2a", 0.8196, -0.0078, 0.8822], ["Br", "2a", 0.8679, 0.0438, 0.131]], "relaxed_in": "r²SCAN+rVV10", "starting_structure": "a calculated one from the Open Quantum Materials Database"}, "ground_state": {"method": "r²SCAN+rVV10", "program": "our DFT code", "energy_above_hull_meV_per_atom": 29, "magnetic_order": "none"}, "notes_on_the_results": {"notes": ["The basins leave out 9% of the cell, where the density is under 0.001 electrons per bohr³.", "The remaining notes are on the crystal's structure and ground state.", "The crystal's relaxation moved far from the starting structure."]}, "run_times": {"this_property": ["Our DFT code, r²SCAN+rVV10 single point with Bader charges (18 atoms, 60 k-points): 51 s on 16 vCPUs (Intel Xeon)."]}}